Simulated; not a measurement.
{"formula": "Ti5Ir6Ga", "space_group": "Immm", "property": "Mössbauer parameters", "of": {"nucleus": "193Ir"}, "method": {"name": "r²SCAN", "program": "dft", "known_error": "These runs use the DFT code's usual PAW data, as the ground state did."}, "notes": ["The hyperfine field rests on the calculated magnetic order, leaves out its orbital and dipolar parts, which can be as large, and isn't given as a value. It has hardly been tested at this nucleus, and may be several times off.", "Spin–orbit coupling is left out, which can move the gradients at and beside Ir. In our tests it moved some heavy elements' by next to nothing, and Bi's in Bi₂Se₃ by over half.", "The gradients are those of the magnetic state, whose order, uneven filling of the orbitals or slight distortion can give a site a gradient or an asymmetry that the structure's symmetry forbids.", "The remaining notes are on the crystal's structure and ground state.", "r²SCAN can give a metal moments that are too large, or that the real one lacks, and can choose the wrong order."], "caution": "Some of these results are doubtful; see the notes after them.", "values": {"sites": {"Ir1": {"isomer_shift_mm_per_s": 0.8, "quadrupole_splitting_mm_per_s": -0.6, "Vzz_1e21_V_per_m2": -3.82, "asymmetry": 0.29, "Vzz_axis": "along c", "contact_hyperfine_field_T": null}, "Ir2": {"isomer_shift_mm_per_s": 0.99, "quadrupole_splitting_mm_per_s": 1.87, "Vzz_1e21_V_per_m2": 12.0, "asymmetry": 0.27, "Vzz_axis": "along b", "contact_hyperfine_field_T": null}}, "mean_isomer_shift_mm_per_s": 0.92}, "structure": {"cell": {"a": 4.15, "b": 6.874, "c": 12.345}, "sites": [["Ti", "2a", 0, 0, 0], ["Ti", "4i", 0, 0, 0.3262], ["Ti", "4j", 0.5, 0, 0.1524], ["Ir", "4h", 0, 0.2308, 0.5], ["Ir", "8l", 0, 0.2617, 0.1683], ["Ga", "2d", 0.5, 0, 0.5]], "relaxed_in": "r²SCAN", "starting_structure": "a calculated one from the Alexandria database"}, "ground_state": {"method": "r²SCAN", "program": "dft", "energy_above_hull_meV_per_atom": 4, "magnetic_order": "antiferromagnetic"}, "notes_on_the_results": {"notes": ["The parameters are for atoms at rest. Velocities are for the γ ray of 73 keV. The splitting has the sign of eQVzz, for the ground level's tabulated quadrupole moment Q of +751 mb (Stone, IAEA, INDC(NDS)-0833, 2021). A site's number counts its element's sites in the structure's order.", "At Ir1, a coarser mesh of k-points changes the quadrupole splitting by 0.10 mm/s.", "At Ir1 the calculation gives a contact hyperfine field of size 13.1 T.", "At Ir2 the calculation gives a contact hyperfine field of size 4.8 T.", "By Löwdin's projections in the DFT code, Ir1's d orbitals hold 8.02 electrons, and dxy + dx²−y² − (dxz + dyz)/2 − dz² is +0.02, with z along the axis of Vzz; Ir2's d orbitals hold 8.01 electrons, and dxy + dx²−y² − (dxz + dyz)/2 − dz² is −0.07, with z along the axis of Vzz. These counts move charge from anions to cations, so they compare only between sites with like neighbours, and to about 0.03 electron. A positive imbalance makes Vzz more positive, but uneven p orbitals, which aren't counted, often outweigh it.", "The isomer shift is against Ir metal, from the density at the nucleus by a straight line that is fitted to the measured shifts of 7 sites. So few sites make the known error itself unsure, and five of them are complex ions, which we calculated in salts of our own choice."]}, "run_times": {"this_property": ["r²SCAN single point with electric field gradients (24 atoms, 560 k-points, spin-polarised): 88 s on 16 vCPUs (AMD EPYC).", "r²SCAN single point with electric field gradients on a coarser k-mesh as a check (24 atoms, 270 k-points, spin-polarised): 1.7 min on 16 vCPUs (Intel Xeon).", "r²SCAN single point (24 atoms, 240 k-points, spin-polarised): 88 s on 16 vCPUs (AMD EPYC).", "Together these used 74 vCPU-minutes."]}}